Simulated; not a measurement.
{"formula": "CeAgBr6", "space_group": "P-1", "property": "magnetic ground state among collinear orders", "method": {"name": "r²SCAN+rVV10", "program": "dft", "known_error": "On insulators without a U in our tests, it told rightly whether a magnet has a net moment or is an antiferromagnet in 124 of 135, missed measured ordered moments by 0.4 μB on average, and gave an order to 9 of 22 that really have none. Its competing phases and elements may have used any of our builds. Put on one zero, their energies agreed within 0.13 meV per atom in nine of ten, but about one magnetic run in fifty ended in another state."}, "notes": ["The moments are spins alone, and a site's is that within a sphere whose radius is about 0.4 of its atom's shortest bond.", "A label such as Br1 counts that element's sites, in the structure's order.", "r²SCAN leaves the 4f electron of trivalent Ce at the Fermi level, which can make an insulator a metal. A partly filled 4f shell has several states in r²SCAN, and a calculation can end in one that is up to 0.1 eV per atom above the lowest."], "caution": "Some of these results are doubtful; see the notes after them.", "structure": {"cell": {"a": 6.583, "b": 6.62, "c": 6.946, "alpha": 78, "beta": 86.72, "gamma": 61.86}, "sites": [["Ag", "1a", 0, 0, 0], ["Ce", "1b", 0, 0, 0.5], ["Br", "2i", 0.0168, 0.3173, 0.7106], ["Br", "2i", 0.3018, 0.0335, 0.2044], ["Br", "2i", 0.354, 0.6575, 0.7483]], "relaxed_in": "r²SCAN+rVV10", "starting_structure": "a calculated one from the Alexandria database"}, "values": {"magnetic_order": "antiferromagnetic", "kind_of_order_is_decided_in_this_method": true, "net_moment_μB_per_formula_unit": 0.0, "site_moments_μB": {"Ag": [0.19, -0.19], "Br1": [0.08, -0.08], "Br2": [0.08, -0.08]}, "list_of_orders": [{"order": "the ground state's order (spins opposed in half of the Ag–Ag pairs at 6.58 Å and all at 6.85 Å)", "energy_meV_per_magnetic_atom": -10.8}, {"order": "spins opposed in none of the Ag–Ag pairs at 6.58 Å and all at 6.85 Å", "energy_meV_per_magnetic_atom": -10.1}, {"order": "spins opposed in all of the Ag–Ag pairs at 6.58 Å and all at 6.85 Å", "energy_meV_per_magnetic_atom": -8.0}, {"order": "spins opposed in all of the Ag–Ag pairs at 6.58 Å and none at 6.85 Å", "energy_meV_per_magnetic_atom": -6.6}, {"order": "parallel spins", "energy_meV_per_magnetic_atom": 0}]}, "ground_state": {"method": "r²SCAN+rVV10", "program": "dft", "energy_above_hull_meV_per_atom": 56}, "notes_on_the_results": {"notes": ["By their coarse meshes of k-points, the list's energies can be several meV off.", "The crystal's relaxation began in space group C2/m with 8 atoms in the primitive cell, and didn't keep that symmetry.", "Spins are opposed in all of the Ag–Ag pairs at 6.58 Å and in none at 6.62 Å. The spins form alternating (1 0 −1) layers, 4.5 Å apart.", "This is the lowest state found from 11 collinear starts. The list's distances and energies, per Ag, are from rougher runs with fewer k-points, on the structure relaxed from parallel spins. With the two compared states relaxed and with the full k-points, this state lies 41 meV per Ag below parallel spins. The list leaves out further states, from −5.0 up.", "This order ends lower than in the list, after a relaxation that strains the crystal by up to 8.3% and shifts atoms by up to 0.33 Å.", "This order's structure is far from that of the state with which it's compared, and no relaxation from it ended with parallel spins, so their difference needn't be a coupling of the spins.", "In r²SCAN+rVV10, a gap as narrow as this crystal's is often half the real one, or less.", "Its Ce comes out tetravalent, with no moment, which is doubtful in a compound without N, O, F or Cl: in our tests Ce was trivalent in all 30 such compounds that had a gap and a measured structure, though most of their formulas ask for that. So the real crystal, if it exists, may have moments on Ce, and then a narrower gap or none, whatever the method's usual error."]}}